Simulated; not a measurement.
{"material": "amorphous Nb₀.₈Ta₀.₂O₂.₁₄N₀.₂₄ on Si", "family": "amorphous insulators on silicon, germanium and other cubic channels", "design": {"channel": "Si", "host": "Nb", "guest": "Ta", "share": 0.2, "nitrogen": 0.1}, "what": "one periodic stack of amorphous Nb₀.₈Ta₀.₂O₂.₁₄N₀.₂₄ and Si(001), with two interfaces", "formula": "Nb27Ta7N10O86Si88", "method": "A stack is periodic, with two abrupt interfaces on Si(001), and has no native oxide, interlayer, hydrogen or fixed charge. The insulator has just enough extra anions to take the electrons of the faces' cut bonds. The insulator was melted and quenched between the faces by the learned potential PET-MAD, with every mass set to 25 u, under restraints that keep the channel whole, its back bonds free of anions, the anions apart and the film unpolarised. Then r²SCAN relaxed it for up to about eight steps at one k-point, with the channel's inner planes held, and lined up the two sides by the potentials at their atoms. The insulator's edges are medians over 6 cells of the glass alone, which PET-MAD quenched and r²SCAN relaxed. They are from PBE0 with 1/ε∞ of exact exchange, in one snapshot of PET-MAD's zero-point and 300 K vibrations. The channel's edges are HSE06's at r²SCAN's lattice, with the valence edge raised as spin–orbit coupling raises r²SCAN's. The code is our DFT code, but for the channel's lattice and spin–orbit shift and the glass's ε∞, which are VASP's.", "check_against_measurements": {"summary": "This method failed its check, against internal photoemission from one group on 12 channels and photoemission from seven groups on silicon. Between channels, a change in the insulator's conduction edge over the channel's valence edge was 0.68 eV off (root mean square), where 0.5 was allowed and predicting no change gives 0.70. A change of insulator was 0.69 eV off for electrons, against 0.64, and 0.87 for holes, against 0.92. Without silica, both were about twice as far off as predicting no change. Against internal photoemission, the conduction edges of insulators other than silica lay 0.5 eV too low on silicon, on average, and 0.5 eV too high on germanium. Barriers for holes were 0.7 eV too high on average, and Al₂O₃'s and HfO₂'s on silicon 0.9 to 2.3 eV too high. Nine of the alloy channels weren't compared, SiGe among them. The channel's gap, which the barrier for electrons subtracts, is unchecked, as are the density, the permittivity and the bonds.", "properties": {}}, "caveats": ["The potential feels no long-range field, and it sets where the ions near the interface end up, and so the interface's dipole. Melting eight pairs again in r²SCAN moved their mean barriers by up to 0.7 eV, and the standard errors leave that out.", "A stack has a gap if r²SCAN gives it over 0.3 eV at its one k-point. The others are averaged in, and the mean is unsound if they are the majority.", "By our own rule, a cell is partly crystallised if its cations' strongest Bragg peak is over half a perfect crystal's. Glassy ones have 0.15 to 0.4 of it, and some lie between.", "The hybrid's gaps of these glasses can miss those of real films by about 2 eV either way. Silica's is 9.9 eV against a measured 8.9 (Afanas'ev and Stesmans, 2000)."], "this_stack": {"electron_barrier_ev": null, "hole_barrier_ev": null, "r2scan_gap_at_one_k_point_ev": 0.076}, "mean_of_all_stacks": {"electron_barrier_ev": null, "hole_barrier_ev": null, "percent_with_a_gap": 20.0}, "partly_crystallised": false, "strongest_bragg_peak_of_the_cations": 0.24, "mean_atom_of_the_channel_faces": {"bonds_to_insulator_anions": 2.0, "bonds_to_insulator_cations": 0.0, "bonds_along_the_face": 0.0, "share_with_under_four_bonds": 0.0}, "largest_force_left_ev_angstrom": 0.117, "quench_ps": 14.1, "structure_from_learned_potential": {"lattice_angstrom": [[10.88, 0.0, 0.0], [0.0, 10.88, 0.0], [0.0, 0.0, 34.014]], "sites_fractional": [["Si", 0.0246, 0.019, 0.4004], ["Si", 0.222, 0.2307, 0.4008], ["Si", 0.9673, 0.4976, 0.4013], ["Si", 0.25, 0.781, 0.4029], ["Si", 0.4666, 0.9759, 0.4033], ["Si", 0.7743, 0.2823, 0.3998], ["Si", 0.5187, 0.5198, 0.4054], ["Si", 0.7265, 0.7228, 0.3991], ["Si", 0.1173, 0.3813, 0.3632], ["Si", 0.3692, 0.1234, 0.3615], ["Si", 0.125, 0.8822, 0.357], ["Si", 0.3668, 0.6261, 0.3663], ["Si", 0.6215, 0.38, 0.3614], ["Si", 0.8752, 0.1272, 0.3626], ["Si", 0.617, 0.8745, 0.3631], ["Si", 0.8649, 0.6238, 0.3562], ["Si", 0.9992, 0.2517, 0.3211], ["Si", 0.252, 0.0027, 0.3184], ["Si", 0.9984, 0.7505, 0.3198], ["Si", 0.249, 0.5007, 0.3227], ["Si", 0.4984, 0.249, 0.3219], ["Si", 0.7475, 0.9992, 0.3226], ["Si", 0.4947, 0.7469, 0.3222], ["Si", 0.7445, 0.4959, 0.3182], ["Si", 0.125, 0.125, 0.2799], ["Si", 0.375, 0.375, 0.2799], ["Si", 0.125, 0.625, 0.2799], ["Si", 0.375, 0.875, 0.2799], ["Si", 0.625, 0.125, 0.2799], ["Si", 0.875, 0.375, 0.2799], ["Si", 0.625, 0.625, 0.2799], ["Si", 0.875, 0.875, 0.2799], ["Si", 0.0, 0.0, 0.2399], ["Si", 0.25, 0.25, 0.2399], ["Si", 0.0, 0.5, 0.2399], ["Si", 0.25, 0.75, 0.2399], ["Si", 0.5, 0.0, 0.2399], ["Si", 0.75, 0.25, 0.2399], ["Si", 0.5, 0.5, 0.2399], ["Si", 0.75, 0.75, 0.2399], ["Si", 0.125, 0.375, 0.1999], ["Si", 0.375, 0.125, 0.1999], ["Si", 0.125, 0.875, 0.1999], ["Si", 0.375, 0.625, 0.1999], ["Si", 0.625, 0.375, 0.1999], ["Si", 0.875, 0.125, 0.1999], ["Si", 0.625, 0.875, 0.1999], ["Si", 0.875, 0.625, 0.1999], ["Si", 0.0, 0.25, 0.1599], ["Si", 0.25, 0.0, 0.1599], ["Si", 0.0, 0.75, 0.1599], ["Si", 0.25, 0.5, 0.1599], ["Si", 0.5, 0.25, 0.1599], ["Si", 0.75, 0.0, 0.1599], ["Si", 0.5, 0.75, 0.1599], ["Si", 0.75, 0.5, 0.1599], ["Si", 0.125, 0.125, 0.1199], ["Si", 0.375, 0.375, 0.1199], ["Si", 0.125, 0.625, 0.1199], ["Si", 0.375, 0.875, 0.1199], ["Si", 0.625, 0.125, 0.1199], ["Si", 0.875, 0.375, 0.1199], ["Si", 0.625, 0.625, 0.1199], ["Si", 0.875, 0.875, 0.1199], ["Si", 0.9956, 0.0012, 0.0804], ["Si", 0.2517, 0.2497, 0.0795], ["Si", 0.9952, 0.5031, 0.0794], ["Si", 0.256, 0.7493, 0.0805], ["Si", 0.4947, 0.0019, 0.0798], ["Si", 0.7503, 0.2509, 0.0793], ["Si", 0.4967, 0.5021, 0.0789], ["Si", 0.7521, 0.7513, 0.08], ["Si", 0.1224, 0.3754, 0.0416], ["Si", 0.3748, 0.1263, 0.0374], ["Si", 0.1299, 0.8785, 0.0443], ["Si", 0.3773, 0.6304, 0.0367], ["Si", 0.6233, 0.3763, 0.04], ["Si", 0.8726, 0.1238, 0.0384], ["Si", 0.6232, 0.8765, 0.0423], ["Si", 0.8756, 0.6322, 0.0376], ["Si", 0.0186, 0.2327, 0.0011], ["Si", 0.2221, 0.0201, 0.0009], ["Si", 0.0338, 0.7396, 0.0024], ["Si", 0.2258, 0.5184, 0.0023], ["Si", 0.5197, 0.2348, 0.9984], ["Si", 0.7202, 0.0199, 0.0011], ["Si", 0.5317, 0.7356, 0.9984], ["Si", 0.7298, 0.5189, 0.0006], ["O", 0.4681, 0.7474, 0.8722], ["O", 0.1976, 0.5176, 0.6449], ["O", 0.7336, 0.2693, 0.9032], ["Ta", 0.889, 0.8576, 0.6551], ["O", 0.4677, 0.4022, 0.7977], ["Nb", 0.4166, 0.2641, 0.8232], ["Nb", 0.2916, 0.6834, 0.8813], ["O", 0.1441, 0.8989, 0.5562], ["O", 0.6408, 0.4652, 0.6769], ["O", 0.5632, 0.2177, 0.6717], ["O", 0.99, 0.5882, 0.4387], ["Nb", 0.6663, 0.1607, 0.8595], ["N", 0.9517, 0.7732, 0.5092], ["Nb", 0.6407, 0.047, 0.6599], ["O", 0.3596, 0.4087, 0.5387], ["O", 0.7352, 0.8978, 0.6764], ["O", 0.0877, 0.2492, 0.6717], ["Nb", 0.0753, 0.276, 0.5365], ["Nb", 0.5127, 0.715, 0.8206], ["N", 0.1321, 0.3617, 0.5815], ["N", 0.0429, 0.5194, 0.7161], ["O", 0.2312, 0.9338, 0.6954], ["O", 0.2445, 0.761, 0.6449], ["N", 0.0579, 0.0871, 0.8232], ["N", 0.1996, 0.0712, 0.6216], ["Ta", 0.5105, 0.5392, 0.7018], ["O", 0.9763, 0.285, 0.881], ["O", 0.2412, 0.2277, 0.8292], ["O", 0.0271, 0.824, 0.9634], ["O", 0.9061, 0.6695, 0.8181], ["O", 0.9806, 0.9369, 0.4376], ["O", 0.8055, 0.5088, 0.7688], ["Nb", 0.2291, 0.7606, 0.5894], ["N", 0.69, 0.0773, 0.5165], ["Nb", 0.3781, 0.8359, 0.6825], ["Nb", 0.9726, 0.8463, 0.5574], ["O", 0.1231, 0.1299, 0.9912], ["O", 0.5582, 0.5854, 0.7509], ["O", 0.3986, 0.4055, 0.7073], ["O", 0.2963, 0.6149, 0.5724], ["N", 0.5232, 0.1192, 0.8182], ["O", 0.6933, 0.063, 0.6099], ["Nb", 0.7746, 0.1348, 0.5576], ["Nb", 0.2687, 0.4501, 0.5938], ["O", 0.7491, 0.9436, 0.9605], ["Nb", 0.7207, 0.3055, 0.6949], ["N", 0.2819, 0.9538, 0.7868], ["O", 0.8122, 0.7637, 0.4358], ["O", 0.531, 0.0711, 0.7304], ["Nb", 0.0993, 0.1738, 0.8695], ["O", 0.8707, 0.2984, 0.7305], ["Nb", 0.264, 0.0382, 0.5741], ["O", 0.0962, 0.7181, 0.7722], ["O", 0.0597, 0.7198, 0.5902], ["O", 0.791, 0.0856, 0.8424], ["O", 0.6279, 0.6235, 0.9887], ["O", 0.4663, 0.6794, 0.6728], ["N", 0.3438, 0.6863, 0.807], ["O", 0.227, 0.2675, 0.9059], ["O", 0.99, 0.9919, 0.6624], ["Ta", 0.4811, 0.2824, 0.5597], ["O", 0.1699, 0.1315, 0.5359], ["O", 0.5987, 0.0286, 0.8935], ["O", 0.137, 0.6138, 0.8613], ["Nb", 0.179, 0.1035, 0.7852], ["O", 0.6885, 0.3252, 0.8248], ["O", 0.2662, 0.5567, 0.4718], ["O", 0.5181, 0.8102, 0.9567], ["O", 0.3128, 0.1662, 0.6867], ["O", 0.2587, 0.6813, 0.7165], ["Nb", 0.1349, 0.6281, 0.6819], ["O", 0.7251, 0.7799, 0.8932], ["O", 0.6238, 0.3286, 0.7412], ["Ta", 0.974, 0.5709, 0.7738], ["Nb", 0.972, 0.6515, 0.8677], ["O", 0.3578, 0.1863, 0.7653], ["O", 0.7798, 0.4503, 0.9616], ["O", 0.3584, 0.5173, 0.8913], ["O", 0.624, 0.624, 0.4153], ["O", 0.7687, 0.139, 0.6849], ["O", 0.1218, 0.1257, 0.4153], ["Ta", 0.4634, 0.006, 0.7772], ["Ta", 0.1369, 0.88, 0.9205], ["O", 0.9003, 0.5196, 0.8967], ["O", 0.9017, 0.0072, 0.5597], ["O", 0.5558, 0.8702, 0.7992], ["O", 0.3527, 0.8836, 0.5816], ["O", 0.2487, 0.9513, 0.9594], ["O", 0.4184, 0.1288, 0.5707], ["Nb", 0.6533, 0.4459, 0.7896], ["O", 0.7143, 0.2339, 0.4409], ["O", 0.2761, 0.4509, 0.9632], ["O", 0.0868, 0.0435, 0.9057], ["O", 0.3622, 0.8735, 0.4155], ["O", 0.1081, 0.1169, 0.7362], ["O", 0.4879, 0.2606, 0.5024], ["O", 0.2311, 0.8532, 0.8733], ["O", 0.417, 0.8413, 0.7363], ["Nb", 0.1485, 0.0766, 0.6758], ["O", 0.9627, 0.2869, 0.9601], ["O", 0.4079, 0.3562, 0.6081], ["O", 0.4846, 0.9496, 0.6604], ["O", 0.1166, 0.617, 0.9931], ["O", 0.4658, 0.2919, 0.9578], ["O", 0.9944, 0.7995, 0.891], ["O", 0.1554, 0.7653, 0.4397], ["Nb", 0.9839, 0.3591, 0.6957], ["O", 0.0458, 0.4555, 0.7999], ["Ta", 0.865, 0.3624, 0.9201], ["Nb", 0.2574, 0.7774, 0.7695], ["Nb", 0.5999, 0.1529, 0.4736], ["O", 0.8541, 0.8205, 0.604], ["O", 0.8541, 0.3808, 0.6616], ["Nb", 0.434, 0.2307, 0.7141], ["O", 0.648, 0.2761, 0.57], ["O", 0.4599, 0.2908, 0.8757], ["O", 0.623, 0.1288, 0.9885], ["O", 0.9878, 0.7312, 0.6758], ["O", 0.6244, 0.5837, 0.8251], ["O", 0.239, 0.7146, 0.9306], ["O", 0.2866, 0.2931, 0.4385], ["O", 0.1402, 0.36, 0.4967], ["Nb", 0.3535, 0.3657, 0.9197], ["Nb", 0.3283, 0.4151, 0.4782], ["N", 0.5208, 0.0389, 0.4451], ["Nb", 0.6387, 0.8825, 0.9206], ["Nb", 0.9806, 0.763, 0.4546], ["O", 0.8991, 0.2502, 0.5397], ["O", 0.8747, 0.3851, 0.4143], ["O", 0.4765, 0.4546, 0.4463]]}, "structure_after_r2scan": {"lattice_angstrom": [[10.88, 0.0, 0.0], [0.0, 10.88, 0.0], [0.0, 0.0, 34.014]], "sites_fractional": [["Si", 0.0305, 0.0173, 0.3994], ["Si", 0.2276, 0.2289, 0.3998], ["Si", 0.9722, 0.4955, 0.3981], ["Si", 0.2572, 0.7804, 0.4006], ["Si", 0.4734, 0.9741, 0.4013], ["Si", 0.7813, 0.2797, 0.3971], ["Si", 0.5253, 0.5199, 0.4037], ["Si", 0.7331, 0.7217, 0.3978], ["Si", 0.1231, 0.3796, 0.3626], ["Si", 0.3736, 0.123, 0.361], ["Si", 0.1289, 0.8812, 0.3561], ["Si", 0.3713, 0.625, 0.3657], ["Si", 0.6245, 0.3775, 0.3609], ["Si", 0.8803, 0.1241, 0.3614], ["Si", 0.6225, 0.8729, 0.3622], ["Si", 0.8683, 0.6232, 0.3546], ["Si", 0.0019, 0.252, 0.3206], ["Si", 0.2541, 0.004, 0.3179], ["Si", 0.0003, 0.7517, 0.3191], ["Si", 0.2513, 0.5012, 0.3221], ["Si", 0.4998, 0.2494, 0.3212], ["Si", 0.7494, 0.9993, 0.3218], ["Si", 0.4971, 0.7471, 0.3218], ["Si", 0.7451, 0.4957, 0.3177], ["Si", 0.125, 0.125, 0.2799], ["Si", 0.375, 0.375, 0.2799], ["Si", 0.125, 0.625, 0.2799], ["Si", 0.375, 0.875, 0.2799], ["Si", 0.625, 0.125, 0.2799], ["Si", 0.875, 0.375, 0.2799], ["Si", 0.625, 0.625, 0.2799], ["Si", 0.875, 0.875, 0.2799], ["Si", 0.0, 0.0, 0.2399], ["Si", 0.25, 0.25, 0.2399], ["Si", 0.0, 0.5, 0.2399], ["Si", 0.25, 0.75, 0.2399], ["Si", 0.5, 0.0, 0.2399], ["Si", 0.75, 0.25, 0.2399], ["Si", 0.5, 0.5, 0.2399], ["Si", 0.75, 0.75, 0.2399], ["Si", 0.125, 0.375, 0.1999], ["Si", 0.375, 0.125, 0.1999], ["Si", 0.125, 0.875, 0.1999], ["Si", 0.375, 0.625, 0.1999], ["Si", 0.625, 0.375, 0.1999], ["Si", 0.875, 0.125, 0.1999], ["Si", 0.625, 0.875, 0.1999], ["Si", 0.875, 0.625, 0.1999], ["Si", 0.0, 0.25, 0.1599], ["Si", 0.25, 0.0, 0.1599], ["Si", 0.0, 0.75, 0.1599], ["Si", 0.25, 0.5, 0.1599], ["Si", 0.5, 0.25, 0.1599], ["Si", 0.75, 0.0, 0.1599], ["Si", 0.5, 0.75, 0.1599], ["Si", 0.75, 0.5, 0.1599], ["Si", 0.125, 0.125, 0.1199], ["Si", 0.375, 0.375, 0.1199], ["Si", 0.125, 0.625, 0.1199], ["Si", 0.375, 0.875, 0.1199], ["Si", 0.625, 0.125, 0.1199], ["Si", 0.875, 0.375, 0.1199], ["Si", 0.625, 0.625, 0.1199], ["Si", 0.875, 0.875, 0.1199], ["Si", 0.9966, 0.9992, 0.0801], ["Si", 0.253, 0.2487, 0.0797], ["Si", 0.9959, 0.5025, 0.0795], ["Si", 0.2569, 0.7482, 0.0805], ["Si", 0.4968, 0.0004, 0.0798], ["Si", 0.7518, 0.248, 0.0787], ["Si", 0.4981, 0.5, 0.0787], ["Si", 0.7538, 0.7497, 0.0801], ["Si", 0.1231, 0.3738, 0.042], ["Si", 0.3768, 0.1251, 0.0374], ["Si", 0.1308, 0.8759, 0.0439], ["Si", 0.377, 0.6276, 0.0366], ["Si", 0.6254, 0.3743, 0.0393], ["Si", 0.8714, 0.1174, 0.0369], ["Si", 0.625, 0.8736, 0.0422], ["Si", 0.876, 0.6308, 0.0371], ["Si", 0.0215, 0.2287, 0.0027], ["Si", 0.2242, 0.0192, 0.0016], ["Si", 0.0352, 0.7362, 0.0023], ["Si", 0.2249, 0.5161, 0.0023], ["Si", 0.5242, 0.2297, 0.9987], ["Si", 0.7187, 0.0108, 0.9985], ["Si", 0.532, 0.7334, 0.9996], ["Si", 0.7291, 0.5197, 0.0004], ["O", 0.4773, 0.7709, 0.8839], ["O", 0.2303, 0.4864, 0.6467], ["O", 0.7396, 0.2656, 0.9046], ["Ta", 0.9294, 0.8124, 0.6534], ["O", 0.4893, 0.3974, 0.7947], ["Nb", 0.44, 0.2624, 0.8223], ["Nb", 0.3148, 0.6881, 0.8857], ["O", 0.1693, 0.8724, 0.5541], ["O", 0.6861, 0.4271, 0.6729], ["O", 0.5994, 0.1847, 0.6739], ["O", 0.9981, 0.5856, 0.4355], ["Nb", 0.6751, 0.1549, 0.8629], ["N", 0.9707, 0.7594, 0.5082], ["Nb", 0.6772, 0.0131, 0.6606], ["O", 0.3836, 0.3843, 0.5375], ["O", 0.7817, 0.8688, 0.6751], ["O", 0.1017, 0.194, 0.6689], ["Nb", 0.1018, 0.2437, 0.5355], ["Nb", 0.5716, 0.7305, 0.8356], ["N", 0.164, 0.3255, 0.5811], ["N", 0.0866, 0.4657, 0.7234], ["O", 0.2714, 0.917, 0.6936], ["O", 0.2898, 0.7405, 0.6424], ["N", 0.078, 0.0818, 0.8237], ["N", 0.2519, 0.0395, 0.6136], ["Ta", 0.5582, 0.5033, 0.6991], ["O", 0.9797, 0.273, 0.8818], ["O", 0.2645, 0.2187, 0.8292], ["O", 0.0286, 0.8205, 0.9625], ["O", 0.9405, 0.6496, 0.8179], ["O", 0.9901, 0.9334, 0.4369], ["O", 0.8419, 0.4805, 0.7733], ["Nb", 0.2603, 0.7339, 0.5883], ["N", 0.722, 0.0538, 0.5139], ["Nb", 0.408, 0.8021, 0.685], ["Nb", 0.9976, 0.8223, 0.5572], ["O", 0.1254, 0.1279, 0.9901], ["O", 0.6103, 0.557, 0.7466], ["O", 0.4355, 0.38, 0.7047], ["O", 0.3192, 0.5826, 0.5733], ["N", 0.5401, 0.112, 0.82], ["O", 0.7153, 0.035, 0.6099], ["Nb", 0.7992, 0.1091, 0.5566], ["Nb", 0.2963, 0.4179, 0.5947], ["O", 0.7377, 0.9322, 0.9564], ["Nb", 0.7644, 0.2736, 0.6976], ["N", 0.3047, 0.9435, 0.7856], ["O", 0.821, 0.7617, 0.4343], ["O", 0.5542, 0.0468, 0.7326], ["Nb", 0.1113, 0.1748, 0.8714], ["O", 0.8925, 0.2544, 0.7396], ["Nb", 0.3034, 0.0028, 0.5633], ["O", 0.1451, 0.6727, 0.7773], ["O", 0.0923, 0.6947, 0.5895], ["O", 0.7974, 0.0682, 0.8498], ["O", 0.628, 0.6235, 0.9859], ["O", 0.5021, 0.6464, 0.6742], ["N", 0.3944, 0.6961, 0.8168], ["O", 0.2349, 0.2734, 0.9034], ["O", 0.0403, 0.9397, 0.6538], ["Ta", 0.5101, 0.2593, 0.556], ["O", 0.2006, 0.101, 0.5294], ["O", 0.5858, 0.0284, 0.8973], ["O", 0.1673, 0.6036, 0.8636], ["Nb", 0.2032, 0.101, 0.7887], ["O", 0.6959, 0.3112, 0.8258], ["O", 0.2731, 0.5424, 0.4748], ["O", 0.5131, 0.8133, 0.9586], ["O", 0.3417, 0.1461, 0.6846], ["O", 0.2844, 0.6611, 0.7166], ["Nb", 0.164, 0.58, 0.6873], ["O", 0.6959, 0.7865, 0.8773], ["O", 0.6539, 0.3136, 0.7413], ["Ta", 0.0163, 0.5367, 0.7789], ["Nb", 0.0022, 0.6365, 0.8683], ["O", 0.388, 0.1731, 0.7651], ["O", 0.7809, 0.4523, 0.9606], ["O", 0.3865, 0.524, 0.8963], ["O", 0.63, 0.6238, 0.4141], ["O", 0.8053, 0.1056, 0.6853], ["O", 0.1269, 0.1248, 0.4144], ["Ta", 0.4856, 0.9933, 0.7799], ["Ta", 0.1434, 0.8763, 0.9217], ["O", 0.9194, 0.5104, 0.8971], ["O", 0.9262, 0.9812, 0.5624], ["O", 0.5907, 0.8656, 0.8018], ["O", 0.3854, 0.8476, 0.5694], ["O", 0.2528, 0.9523, 0.9594], ["O", 0.4521, 0.1003, 0.5599], ["Nb", 0.6798, 0.4361, 0.7891], ["O", 0.7318, 0.2231, 0.4388], ["O", 0.2756, 0.4482, 0.9627], ["O", 0.0953, 0.0417, 0.9054], ["O", 0.3667, 0.875, 0.4142], ["O", 0.1305, 0.1735, 0.7438], ["O", 0.522, 0.2517, 0.4988], ["O", 0.2359, 0.848, 0.8743], ["O", 0.4435, 0.8105, 0.74], ["Nb", 0.1921, 0.0456, 0.6639], ["O", 0.9683, 0.2869, 0.9613], ["O", 0.4357, 0.3205, 0.6058], ["O", 0.5237, 0.9113, 0.664], ["O", 0.1158, 0.6133, 0.9907], ["O", 0.4716, 0.2894, 0.9575], ["O", 0.0044, 0.7874, 0.8901], ["O", 0.1651, 0.7589, 0.4378], ["Nb", 0.0333, 0.2912, 0.7112], ["O", 0.075, 0.4242, 0.8093], ["Ta", 0.8709, 0.3603, 0.9222], ["Nb", 0.3002, 0.7558, 0.7758], ["Nb", 0.6274, 0.1351, 0.4721], ["O", 0.8822, 0.7788, 0.6033], ["O", 0.9083, 0.3353, 0.6726], ["Nb", 0.4647, 0.2059, 0.7129], ["O", 0.6755, 0.2506, 0.5688], ["O", 0.4678, 0.2962, 0.8749], ["O", 0.6238, 0.1226, 0.9861], ["O", 0.0214, 0.6819, 0.6773], ["O", 0.6474, 0.5812, 0.8239], ["O", 0.2497, 0.7185, 0.9338], ["O", 0.2974, 0.2875, 0.4375], ["O", 0.1575, 0.3379, 0.4973], ["Nb", 0.3634, 0.3685, 0.9211], ["Nb", 0.3452, 0.4046, 0.4778], ["N", 0.5358, 0.0335, 0.4428], ["Nb", 0.6204, 0.8766, 0.918], ["Nb", 0.9903, 0.7583, 0.4525], ["O", 0.9268, 0.2208, 0.5391], ["O", 0.8784, 0.385, 0.4116], ["O", 0.4846, 0.4547, 0.4449]]}, "definitions": "The barrier for holes is the channel's valence edge less the insulator's, and that for electrons is the insulator's conduction edge less the channel's. By our own rule, the glass's valence edge passes over one filled level for every 20 anions, which in oxides usually puts it 0.2 to 0.7 eV under the highest, and with nitrogen can put it further. Its conduction edge passes over up to as many empty levels that are spread over fewer than ten atoms.", "notes_on_the_results": {"why_null": "Most of this design's stacks have no gap, so charge can cross their interfaces and pin the line-up. The mean barriers are left null, as are those of each stack with no gap."}, "run_times": ["r²SCAN and HSE06 on the channel's crystal in our DFT code (8 atoms): 26 s on 16 vCPUs (Intel Xeon).", "melt, quench and vibrations of the glass with PET-MAD, 6 runs (101 atoms): 965 to 2,262 s each on 4 vCPUs (AMD EPYC, Intel Xeon).", "r²SCAN relaxation of the glass in our DFT code, 6 runs (101 atoms): 347 to 803 s each on 16 vCPUs (AMD EPYC, Intel Xeon).", "levels of the glass in our DFT code, once with HSE06 and twice with dielectric-dependent PBE0, 6 runs (101 atoms): 312 to 714 s each on 16 vCPUs (AMD EPYC, Intel Xeon).", "melt and quench of the insulator on the channel with PET-MAD, 10 runs (218 atoms): 472 to 1,158 s each on 16 vCPUs (AMD EPYC, Intel Xeon).", "r²SCAN relaxation of the stack in our DFT code, 10 runs (218 atoms): 178 to 556 s each on 16 vCPUs (AMD EPYC, Intel Xeon)."]}